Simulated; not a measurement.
{"formula": "Ba3Zr2MoO9", "space_group": "C2/m", "property": "band gap", "method": {"name": "HSE06, without phonons or spin–orbit coupling", "program": "dft", "known_error": "In our one test on a magnet of a 4d or 5d metal HSE06's gap was about 2 eV wider than the measured one, and in 44 magnetic insulators of 3d metals it missed by 0.7 eV on average."}, "notes": ["Whether the gap is direct is judged in the zone of the magnetic cell, which is twice as large as the crystal's primitive cell and folds its bands.", "An atomic sphere holds only a third to three quarters of a 4d or 5d ion's spin.", "The remaining notes are on the crystal's structure and ground state.", "The gap in r²SCAN+U may be too narrow, but a U on Mo or W can also open a gap in a crystal that is really a metal.", "r²SCAN+U can choose the wrong magnetic order, or give one to a crystal that really has none.", "With a U, an order of the d orbitals can distort a crystal far more than it really does."], "caution": "Some of these results are doubtful; see the notes after them.", "structure": {"cell": {"a": 10.247, "b": 5.866, "c": 7.219, "beta": 90.68}, "sites": [["Ba", "2a", 0, 0, 0], ["Ba", "4i", 0.3328, 0, 0.6645], ["Zr", "4i", 0.3329, 0, 0.1695], ["Mo", "2c", 0, 0, 0.5], ["O", "2b", 0, 0.5, 0], ["O", "4e", 0.25, 0.25, 0], ["O", "4i", 0.1691, 0, 0.3353], ["O", "8j", 0.0794, 0.2444, 0.6632]], "relaxed_in": "r²SCAN+U (U = 2.7 eV on Mo)", "starting_structure": "a calculated one from the Alexandria database"}, "values": {"band_gap_eV": 1.18, "gap_type": "direct", "least_direct_gap_eV": 1.18, "sizes_of_the_largest_moments_within_atomic_spheres_μB": {"Mo": 1.05}}, "ground_state": {"method": "r²SCAN+U", "program": "dft", "energy_above_hull_meV_per_atom": 1, "band_gap_eV": 1.03, "magnetic_order": "antiferromagnetic"}, "notes_on_the_results": {"notes": ["HSE06 can hold up moments and open a false gap in a compound of a 4d or 5d metal that is really a metal, as many ruthenates and molybdates are.", "The remaining notes are on the crystal's structure and ground state.", "The crystal's relaxation began in space group P-3m1 with 15 atoms in the primitive cell, and didn't keep that symmetry."]}, "run_times": {"this_property": ["HSE06 single point with band energies (30 atoms, 24 k-points, bands at 2 k-points, spin-polarised): 11 min on 16 vCPUs (AMD EPYC).", "HSE06 single point with band energies (30 atoms, 24 k-points, bands at 2 k-points, spin-polarised): 7.2 min on 32 vCPUs (AMD EPYC).", "PBEsol+U single point, 2 runs (30 atoms, 9 k-points, spin-polarised): 16 to 18 s each on 4 vCPUs (AMD EPYC).", "PBEsol+U search for the lowest filling of the orbitals (30 atoms, 9 k-points, spin-polarised, light settings): 1.8 min on 4 vCPUs (AMD EPYC).", "Together these used 6.8 vCPU-hours."]}}